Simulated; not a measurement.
{"property": "formation energy and charge levels of a defect in a 2D semiconductor or insulator", "host": "monolayer TiS₃ (ZrSe₃ type)", "formula": "TiS3", "defect": "an interstitial of S inside the layer", "symbol": "S_i", "series": ["Interstitials in monolayer TiS₃, with what is put in changing", "Monolayers with S as an interstitial, with the host changing"], "method": "Plane-wave PAW DFT in our DFT code, on a free-standing monolayer that repeats only in its plane, with no symmetry and no vibrations. r²SCAN+rVV10 made 104 rough relaxations in a cell of 64 sites at one k-point, from different sites, remade bonds, random moves and net spins, and from the lowest neutral shapes among 120 relaxations in the learned potential PET-MAD and in another. r²SCAN+rVV10 relaxed the lowest few at each charge in the main cell of 192 sites at Γ, and HSE06, which has no dispersion here, relaxed the lowest few of those, and each charge's shape at the next. r²SCAN+rVV10 also tried HSE06's lowest. rev-vdW-DF2 relaxed only r²SCAN+rVV10's lowest, or failing that HSE06's. Each of these three functionals has its own lattice, which is held. Forces were brought under 0.025 eV/Å. The charges from −2 to +2 were tried. The screened hybrid is a single point on HSE06's structure. It is r²SCAN with a share of exact exchange that follows the sheet's calculated screening, from 8% at short range to 100% at long range. Spin–orbit coupling is only in the values that name it, which are single points with any moment along the normal. Each listed charge's lowest state in the main cell was tested by our DFT code's search for lower electronic states. A charged cell is corrected to a lone defect by our own form of the dielectric-slab correction (after Komsa and others, Phys. Rev. X 4, 031044), with r²SCAN+rVV10's static polarisabilities and the far atoms' potentials.", "lab_check_and_known_error": "This kind missed its lab check for levels, sites and ionisation energies, and passed it for the type of doping. The levels were measured by tunnelling in Mo and W dichalcogenides on substrates, while these sheets are free, and are themselves uncertain by 0.1 to 0.35 eV. With spin–orbit shifts added, HSE06's one-electron levels missed 21 measured depths by 0.30 eV on average (14% of the gap, against a mark of 10%), mostly by being shallower, and ordered 87% of clearly different pairs rightly. Its charge transition levels missed 12 by 0.29 eV (15%), the screened hybrid's by 0.27 (14%), and both ordered only 55% rightly. HSE06 had the measured type of doping in 24 of 26 cases, and the site, shape or spin in 10 of 14, some of them measured on thicker crystals, and two hosts' ionisation energies missed by 3% on average. Before doubtful measurements were set aside those were 25 of 29, 10 of 15 and, for three hosts, 6%. No formation energy was checked against a measurement. In r²SCAN+rVV10, and mostly in Mo and W dichalcogenides, a cell about twice as large moved formation energies and levels by 0.02 eV on average (under 1% of the mean energy or gap), though a shallow carrier's can move by 0.2. In that functional VASP repeated 49 formation energies to 0.02 eV on average (0.7% of their mean size), and 99 levels to under 0.01 eV (0.3% of the gap). In 59 cases from across this kind, a search with three times the starts found an HSE06 state that was over 0.1 eV lower (4% of a typical gap) at 10 of 195 charges, by up to 0.85 eV, though at none in a Mo or W dichalcogenide.", "definitions": "A defect counts as named while its guests stay near their sites and no other atom leaves its own by most of a bond. Other defects of the same atoms, such as swaps, weren't searched in full. Charge transition levels are thermodynamic, between the lowest shapes and spins found at each charge, and include the weakly screened energy of charging a sheet in vacuum. Of the band gaps, only the screened hybrid's and G₀W₀'s have that energy too, so a level just beyond another method's edge (a negative depth) can be inside a free sheet's gap. The screened hybrid's depths can be a few tenths of an eV too large, as its gap is mostly wider than G₀W₀'s and lacks spin–orbit coupling. A substrate or a dielectric would narrow the gap, and make donors and acceptors shallower. A carrier spreads over the cell if its mean weight on the outer half of the atoms is over 60% of that on all. A charge that is only such a carrier isn't counted, and a method that doesn't hold a charge has no value for its levels. A defect that is positive at mid-gap acts as a donor, and one that is negative as an acceptor, while a neutral one may still be a deep trap. There two charges are given where a level lies within 0.1 eV, and a neutral defect's spread carrier counts as given up. The screening length is 2π times the in-plane polarisability. One-electron levels are Kohn–Sham eigenvalues above that method's valence band, aligned by the far atoms with no charge correction. They're among the ten bands on either side of the last filled one, less those that spread over the cell. Without spin or spin–orbit coupling each holds two electrons. HSE06's solid reservoirs have r²SCAN+rVV10's cells, which are scaled to its own minimum unless they hold layers, chains or molecules. In a limit that is rich in one of the host's elements, the monolayer sets the other's, and no further compound is considered. A method in which the monolayer is unstable against its elements has no such limits. Heights count from the bent sheet, and nearest atoms are in Å from the defect's middle, with z along the normal. Moments are Hirshfeld's. A small v is a vacancy.", "notes": ["In HSE06 and r²SCAN+rVV10 neutral S_i is metastable, since the same atoms are lower as another defect, which is described at the end. No barrier between them was calculated, and no other neutral value is of that form.", "At the charge 0 the atoms ended as another defect than HSE06's, or didn't settle, in rev-vdW-DF2, so those values are left out.", "At the charge -1, r²SCAN+rVV10 didn't hold a further electron at the defect.", "At the charge -2, r²SCAN+rVV10 didn't hold a further electron at the defect.", "In HSE06 the charge +1 is stable over less than 0.15 eV, which is within the method's error."], "host_values": {"lattice_constants_Å": {"HSE06": [3.395, 5.007], "r²SCAN+rVV10": [3.401, 5.007], "rev-vdW-DF2": [3.396, 4.993]}, "bonds_in_HSE06_Å": {"S–S": [2.03], "Ti–S": [2.44, 2.47, 2.66]}, "band_gap_eV": {"HSE06": 1.09, "screened hybrid": 1.51, "r²SCAN+rVV10": 0.52, "rev-vdW-DF2": 0.3, "r²SCAN+rVV10 with spin–orbit coupling": 0.52, "G₀W₀ from r²SCAN, on HSE06's structure": 1.37}, "valence_band_from_the_vacuum_eV": {"HSE06": -5.76, "screened hybrid": -6.03, "r²SCAN+rVV10": -5.59, "rev-vdW-DF2": -5.58, "r²SCAN+rVV10 with spin–orbit coupling": -5.59}, "static_screening_length_in_r²SCAN+rVV10_Å": 69.6, "formation_energy_eV_per_formula_unit": {"HSE06": -4.48, "r²SCAN+rVV10": -4.47, "rev-vdW-DF2": -4.16}}, "formation_energy_when_neutral_eV": {"caution": "Some of these results are doubtful; see the notes after them.", "from α-S": {"HSE06": 2.4, "r²SCAN+rVV10": 2.43}, "Ti-rich": {"HSE06": 3.89, "r²SCAN+rVV10": 3.92}, "S-rich": {"HSE06": 2.4, "r²SCAN+rVV10": 2.43}, "notes_on_the_results": {"caution": ["At the charge 0 the same atoms were 1.0 eV lower as another defect, in HSE06, which isn't counted."]}}, "energy_released_as_the_free_neutral_atom_joins_the_sheet_eV": {"HSE06": 0.43, "r²SCAN+rVV10": 0.64}, "charge_with_the_Fermi_level_at_mid_gap": {"HSE06": "0", "screened hybrid": "0", "r²SCAN+rVV10": "0"}, "charges_stable_within_the_gap": {"HSE06": [1, 0], "screened hybrid": [1, 0]}, "charge_transition_levels": [{"transition": "(+2/+1)", "caution": "Some of these results are doubtful; see the notes after them.", "from_the_vacuum_eV": {"HSE06": -6.08, "screened hybrid": -6.15, "r²SCAN+rVV10": -6.15, "rev-vdW-DF2": -6.15, "r²SCAN+rVV10 with spin–orbit coupling": -6.15}, "above_the_valence_band_eV": {"HSE06": -0.31, "screened hybrid": -0.13, "r²SCAN+rVV10": -0.56, "rev-vdW-DF2": -0.57, "r²SCAN+rVV10 with spin–orbit coupling": -0.56}, "below_the_conduction_band_eV": {"HSE06": 1.4, "screened hybrid": 1.63, "r²SCAN+rVV10": 1.08, "rev-vdW-DF2": 0.87, "r²SCAN+rVV10 with spin–orbit coupling": 1.08}, "notes_on_the_results": {"caution": ["At the charge +2 the same atoms were 0.6 eV lower as another defect, in r²SCAN+rVV10's rough search, which isn't counted. At the charge +1 the same atoms were 0.8 eV lower as another defect, in r²SCAN+rVV10's rough search, which isn't counted."]}}, {"transition": "(+1/0)", "caution": "Some of these results are doubtful; see the notes after them.", "from_the_vacuum_eV": {"HSE06": -5.67, "screened hybrid": -5.64, "r²SCAN+rVV10": -5.59, "r²SCAN+rVV10 with spin–orbit coupling": -5.59}, "above_the_valence_band_eV": {"HSE06": 0.09, "screened hybrid": 0.39, "r²SCAN+rVV10": 0.0, "r²SCAN+rVV10 with spin–orbit coupling": -0.01}, "below_the_conduction_band_eV": {"HSE06": 1.0, "screened hybrid": 1.12, "r²SCAN+rVV10": 0.52, "r²SCAN+rVV10 with spin–orbit coupling": 0.53}, "notes_on_the_results": {"caution": ["At the charge +1 the same atoms were 0.8 eV lower as another defect, in r²SCAN+rVV10's rough search, which isn't counted. At the charge 0 the same atoms were 1.0 eV lower as another defect, in HSE06, which isn't counted."]}}], "agreement_of_the_methods": "HSE06 and r²SCAN+rVV10 agree on the sign of the formation energy from the elements, and span 0.03 eV, or 1% of the largest. HSE06, screened hybrid and r²SCAN+rVV10 agree on its charge at mid-gap. From the vacuum, the 4 functionals' (+2/+1) levels span 0.07 eV, or 6% of HSE06's gap. From the vacuum, the 3 functionals' (+1/0) levels span 0.08 eV, or 7% of HSE06's gap.", "states": [{"charge": 2, "method": "HSE06", "net_spin_μB": 0, "structure": "One S lies 2.12 Å from the sheet's middle plane, in line with a site of S on the sheet's far side along the normal, with 2 S at 2.07 and 2.15 Å and 1 Ti at 2.50 Å. Of the host's atoms, these have drawn together: S–Ti from 2.66 to 2.24 Å, Ti–Ti from 4.02 to 3.44 Å and Ti–Ti from 4.02 to 3.49 Å. Of the host's atoms, these have drawn apart: S–Ti from 2.47 to 3.35 Å, S–Ti from 2.66 to 3.49 Å and S–Ti from 2.47 to 3.66 Å.", "Bader_charges_e": ["S -0.09"], "one_electron_levels_in_the_gap_eV": {"HSE06": ["0.96: empty, 67% on Ti, 34% on S"], "r²SCAN+rVV10 with spin–orbit coupling": ["0.41 (×2): empty"]}, "charge_correction_eV": 2.8, "nearest_atoms": ["S 0.00 0.00 2.17", "S -0.06 -1.28 0.54", "S -1.92 0.47 3.01", "Ti 0.10 2.18 0.96", "S 2.46 0.81 3.41", "S 1.70 -2.50 2.88", "S -1.70 -2.55 2.87", "S -1.81 2.49 2.85", "S 1.65 2.59 2.85", "S -1.68 1.53 -0.40", "S 1.81 1.54 -0.37", "Ti 0.02 -3.61 1.42"]}, {"charge": 1, "method": "HSE06", "net_spin_μB": 1, "structure": "One S lies 2.05 Å from the sheet's middle plane, in line with a site of S on the sheet's far side along the normal, with 1 S at 2.03 Å and 1 Ti at 2.40 Å. Of the host's atoms, these have drawn together: S–Ti from 2.66 to 2.29 Å and Ti–Ti from 4.02 to 3.49 Å (×2). Of the host's atoms, these have drawn apart: S–Ti from 2.66 to 3.39 Å and S–Ti from 2.47 to 3.63 Å (×2).", "largest_moments_μB": ["S 0.25", "S 0.24", "S 0.23", "Ti 0.09"], "Bader_charges_e": ["S -0.24"], "one_electron_levels_in_the_gap_eV": {"HSE06": ["0.83: down, empty, 79% on S, 21% on Ti"], "r²SCAN+rVV10 with spin–orbit coupling": ["0.44: empty"]}, "charge_correction_eV": 0.7, "nearest_atoms": ["S 0.00 0.00 2.08", "S 0.00 -1.24 0.47", "Ti 0.00 2.11 0.95", "S -2.35 0.77 3.37", "S 2.35 0.77 3.37", "S 1.68 -2.47 2.84", "S -1.68 -2.47 2.84", "S 1.68 2.59 2.82", "S -1.69 2.59 2.82", "S 1.78 1.55 -0.40", "S -1.79 1.55 -0.40", "Ti 0.00 -3.57 1.39"], "next_states_found": [{"higher_by_eV": {"HSE06": 0.13}, "net_spin_μB": 1, "structure": "One S lies 2.21 Å from the sheet's middle plane, in line with a site of S on the sheet's far side along the normal, with 2 S at 2.07 and 2.18 Å and 1 Ti at 2.47 Å. Of the host's atoms, these have drawn together: Ti–Ti from 4.02 to 3.61 Å. Of the host's atoms, these have drawn apart: S–Ti from 2.47 to 3.28 Å, S–Ti from 2.47 to 3.48 Å and S–Ti from 2.66 to 3.50 Å."}]}, {"charge": 0, "method": "HSE06", "net_spin_μB": 0, "structure": "One S lies 0.73 Å outwards and 0.87 Å sideways from a site of S, with 1 S at 2.02 Å and 1 Ti at 2.36 Å. From it, that site's other neighbours are 1 Ti at 3.78 Å. One S lies 0.72 Å outwards and 0.86 Å sideways from a site of S, with 1 S at 2.02 Å and 1 Ti at 2.36 Å. From it, that site's other neighbours are 1 Ti at 3.78 Å. One S lies 2.00 Å from the sheet's middle plane, in line with a site of S on the sheet's far side along the normal, with 1 S at 2.02 Å and 1 Ti at 2.30 Å. Those two sites are 3.39 Å apart, in one plane of atoms. Of the host's atoms, these have drawn together: Ti–Ti from 4.02 to 3.52 Å (×2). Of the host's atoms, these have drawn apart: S–Ti from 2.66 to 3.31 Å.", "Bader_charges_e": ["S -0.35", "S -0.35", "S -0.35"], "one_electron_levels_in_the_gap_eV": {"HSE06": ["0.02: filled, 84% on S, 16% on Ti"], "r²SCAN+rVV10 with spin–orbit coupling": ["0.16 (×2): filled"]}, "nearest_atoms": ["S 2.50 0.32 3.57", "S -2.50 0.30 3.56", "S 0.01 -0.60 2.02", "S -1.66 1.98 2.80", "S 1.66 1.99 2.80", "S 0.00 -1.83 0.42", "Ti 0.00 1.44 0.97", "Ti -3.48 1.01 1.53", "Ti 3.47 1.01 1.53", "S 5.36 0.00 2.84", "S -5.36 0.00 2.84", "S -1.67 -3.04 2.81", "S 1.67 -3.04 2.81", "S 3.37 -1.52 0.50", "S -3.38 -1.53 0.50", "S 5.23 2.02 2.89", "S -5.24 2.02 2.89", "S -1.82 0.95 -0.39", "S 1.82 0.96 -0.40", "Ti 0.00 -4.15 1.36"], "next_states_found": [{"higher_by_eV": {"HSE06": 0.31}, "net_spin_μB": 0, "structure": "One S lies 1.87 Å from the sheet's middle plane, with 1 S at 1.97 Å and 1 Ti at 2.40 Å. Of the host's atoms, these have drawn apart: S–Ti from 2.66 to 3.75 Å. The sheet bends by 0.2 Å across the cell."}, {"higher_by_eV": {"HSE06": 0.59}, "net_spin_μB": 2, "structure": "One S lies 2.06 Å from the sheet's middle plane, in line with a site of S on the sheet's far side along the normal, with 1 S at 2.03 Å and 1 Ti at 2.39 Å. Of the host's atoms, these have drawn together: S–Ti from 2.66 to 2.29 Å, Ti–Ti from 4.02 to 3.47 Å and Ti–Ti from 4.02 to 3.49 Å. Of the host's atoms, these have drawn apart: S–Ti from 2.66 to 3.38 Å, S–Ti from 2.47 to 3.63 Å and S–Ti from 2.47 to 3.64 Å."}]}], "lowest_neutral_shapes_of_the_search": [{"method": "r²SCAN+rVV10, roughly, in the small cell", "above_the_lowest_eV": 0.0, "net_spin_μB": 0, "structure": "One S lies 0.75 Å outwards and 0.77 Å sideways from a site of S, with 1 S at 2.03 Å and 1 Ti at 2.41 Å. From it, that site's other neighbours are 1 Ti at 3.75 Å. One S lies 0.75 Å outwards and 0.79 Å sideways from a site of S, with 1 S at 2.03 Å and 1 Ti at 2.41 Å. From it, that site's other neighbours are 1 Ti at 3.77 Å. One S lies 2.00 Å from the sheet's middle plane, in line with a site of S on the sheet's far side along the normal, with 1 S at 2.02 Å and 1 Ti at 2.31 Å. Those two sites are 3.40 Å apart, in one plane of atoms. Of the host's atoms, these have drawn together: Ti–Ti from 4.03 to 3.51 Å (×2). Of the host's atoms, these have drawn apart: S–Ti from 2.66 to 3.32 Å."}, {"method": "r²SCAN+rVV10, roughly, in the small cell", "above_the_lowest_eV": 0.18, "net_spin_μB": 0, "structure": "One S lies 1.86 Å from the sheet's middle plane, with 1 S at 1.97 Å and 1 Ti at 2.38 Å. Of the host's atoms, these have drawn apart: S–Ti from 2.66 to 3.72 Å."}, {"method": "r²SCAN+rVV10, roughly, in the small cell", "above_the_lowest_eV": 0.26, "net_spin_μB": 0, "structure": "One S lies 1.28 Å from the sheet's middle plane, with 1 S at 1.99 Å and 2 Ti at 2.36 and 2.68 Å. Of the host's atoms, these have drawn apart: S–Ti from 2.66 to 3.73 Å."}, {"method": "r²SCAN+rVV10, roughly, in the small cell", "above_the_lowest_eV": 0.27, "net_spin_μB": 0, "structure": "One S lies 0.19 Å outwards and 0.98 Å sideways from a site of S, with 1 S at 1.98 Å and 1 Ti at 2.47 Å. From it, that site's other neighbours are 1 S at 2.98 Å and 1 Ti at 3.63 Å. One S lies 0.39 Å inwards and 1.31 Å sideways from a site of S, with 2 S at 1.98 and 2.29 Å and 1 Ti at 2.44 Å. Of the host's atoms, these have drawn apart: S–Ti from 2.66 to 3.43 Å."}], "the_same_neutral_atoms_as_another_defect": {"lower_by_eV": {"HSE06": 0.98, "r²SCAN+rVV10": 1.11}, "method": "HSE06", "net_spin_μB": 0, "structure": "One S lies 2.05 Å beyond the sheet's outer plane of atoms, leaning from its nearest atom, with 1 S at 1.94 Å."}, "run_times": ["r²SCAN+rVV10 single point in our DFT code (64 atoms): 19 s on 4 vCPUs (AMD EPYC).", "r²SCAN+rVV10 rough relaxations of the search, up to eight in turn, in our DFT code, 17 runs (65 atoms): 121 to 2,562 s each on 4 vCPUs (AMD EPYC, Intel Xeon).", "relaxations with a learned potential, and not DFT (65 atoms): 14 s on one shared H100.", "relaxations with the learned potential PET-MAD, and not DFT (65 atoms): 663 s on 16 vCPUs (AMD EPYC).", "r²SCAN+rVV10 single point in our DFT code, 5 runs (192 to 193 atoms): 58 to 355 s each on 16 vCPUs (AMD EPYC, Intel Xeon).", "r²SCAN+rVV10 relaxation in our DFT code, 14 runs (193 atoms): 109 to 620 s each on 16 vCPUs (AMD EPYC, Intel Xeon).", "HSE06 single point in our DFT code (192 atoms): 14 s on one H200.", "HSE06 relaxation in our DFT code, 10 runs (193 atoms): 15 to 93 s each on one H100.", "r²SCAN+rVV10 search for a lower electronic state in our DFT code, 4 runs (193 atoms): 283 to 1,207 s each on 16 vCPUs (AMD EPYC, Intel Xeon).", "HSE06 search for a lower electronic state in our DFT code, 4 runs (193 atoms): 58 to 64 s each on one H100.", "screened hybrid single point in our DFT code (192 atoms): 42 s on one H200.", "screened hybrid single point with a search for a lower electronic state in our DFT code, 3 runs (193 atoms): 57 to 122 s each on one H100.", "rev-vdW-DF2 single point in our DFT code (192 atoms): 39 s on 16 vCPUs (AMD EPYC).", "rev-vdW-DF2 relaxation with a search for a lower electronic state in our DFT code, 3 runs (193 atoms): 196 to 348 s each on 16 vCPUs (AMD EPYC, AMD EPYC 9755, Intel Xeon).", "r²SCAN+rVV10 spin–orbit single point in our DFT code (192 atoms): 20 s on one H200.", "r²SCAN+rVV10 spin–orbit single point with a search for a lower electronic state in our DFT code, 3 runs (193 atoms): 26 to 45 s each on one H100."]}